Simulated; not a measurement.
{"formula": "AgInGeTe4", "space_group": "I-4", "property": "point defect", "of": {"defect": "Mg on In's site"}, "method": {"name": "HSE06 supercell at one k-point, with the atoms held where r²SCAN+rVV10 left them after a search in PBEsol, and corrected for its size", "program": "VASP 6.6.1, with our DFT code for the band gap and the permittivities, and pydefect 0.10.1 for the correction"}, "notes": ["Charges from +1 to −1 were calculated, in a supercell of 56 atoms whose images lie 12.3 Å apart. There, at one mean-value k-point, away from Γ, VASP relaxed eight defect structures with PBEsol, and then, with r²SCAN+rVV10, the best at each charge that the defect held. A relaxation stops, often at its first step in the second functional, once it is predicted to gain under 4 meV more in the first or 8 meV in the second, and that gain is counted. One that runs out of steps may have up to 50 meV left. The size correction (after Kumagai and Oba) uses a static permittivity of 13.3 to 14.3 by axis.", "Only the nearest neighbours are listed, so longer bonds may be left out.", "A shallow level's depth isn't the hybrid's own, since the model takes its mass and permittivity from the study in r²SCAN.", "The remaining notes are on the crystal's structure and ground state.", "r²SCAN+rVV10 puts Cu's and Ag's filled d levels too high, so such a compound's gap is typically 0.6 to 1.1 eV too narrow, and can close.", "With spin–orbit coupling a gap in r²SCAN+rVV10 is usually too narrow, so it needn't be nearer the real one than the gap without."], "caution": "Some of these results are doubtful; see the notes after them.", "structure": {"cell": {"a": 6.145, "c": 11.901}, "sites": [["Ag", "2a", 0, 0, 0], ["In", "2c", 0, 0.5, 0.25], ["Ge", "2b", 0, 0, 0.5], ["Te", "8g", 0.2054, 0.2677, 0.6329]], "relaxed_in": "r²SCAN+rVV10", "starting_structure": "a guess, made by putting other elements into another crystal's structure, and relaxing or resizing it with learned potentials"}, "values": {"host_band_gap_eV": 1.35, "stable_charges": [0, -1], "transition_levels": [{"charges": "0/-1", "above_valence_band_eV": 0.03, "below_conduction_band_eV": 1.32, "kind": "shallow acceptor"}]}, "ground_state": {"method": "r²SCAN+rVV10", "program": "our DFT code", "energy_above_hull_meV_per_atom": 0, "magnetic_order": "none"}, "notes_on_the_results": {"notes": ["VASP then ran HSE06 on two of the defect's structures and on the perfect cell, with the atoms held. Those are the states that were stable in r²SCAN or might become so, and the hybrid hasn't tested any other charge. The valence-band top is the perfect cell's highest level, moved by r²SCAN's step from its k-point to the true top, and the gap of 1.3 eV is HSE06's by our DFT code. These values leave out spin–orbit coupling, which narrows the ground state's gap by 0.24 eV.", "As the Fermi level rises through the gap, the defect's charge goes from 0 to −1. (0/−1) is shallow: no deeper state of its hole was found, and a hydrogen-like model with a calculated band mass of 0.42 free-electron masses binds it by roughly 0.031 eV. No positive state was found to be stable in the gap.", "Counting from the valence-band top, the study from r²SCAN+rVV10's energies, in the same gap, has (0/−1) shallow, about 0.031 eV from the valence-band top by a hydrogen-like model.", "At a charge of −1, it has 4 Te at 2.79 Å, where In had 4 Te at 2.82 Å.", "In HSE06 some of the charge is in a band at a charge of 0, so that state is left out.", "These further numbers aren't settled. A state at a charge of 0 isn't counted, since some of the charge is in a band. If it is counted, then by HSE06's own states, at 0 and −1, (0/−1) lies 0.06 eV above the valence-band top. The energy of so spread a hole depends on the cell. At its one k-point, the perfect crystal's highest filled level lies 0.12 eV below the valence-band top, and the hole gains up to 0.07 eV by exchange with itself."], "on_the_method": {"known_error": "Only two deep acceptors' levels were checked, which were 0.06 and 0.13 eV deeper than measured."}}, "run_times": {"this_property": ["Our DFT code, r²SCAN single point, 2 runs (7 atoms): 10 s (4×4×4 k-mesh) and 28 s (200 k-points) on 4 vCPUs (AMD EPYC).", "Our DFT code, r²SCAN single point with band energies, 2 runs (7 atoms, 5×5×5 k-mesh): 14 s (bands at 6 k-points) and 27 s (bands at 87 k-points) on 4 vCPUs (AMD EPYC).", "Our DFT code, HSE06 single point with band energies (7 atoms, 75 k-points, bands at 2 k-points): 72 s on 16 vCPUs (AMD EPYC).", "Our DFT code, HSE06 single point (7 atoms, 75 k-points): 80 s on 16 vCPUs (AMD EPYC).", "Our DFT code, r²SCAN single point with band energies (7 atoms, 75 k-points, bands at 4 k-points): 8 s on 4 vCPUs (AMD EPYC).", "Our DFT code, r²SCAN DFPT Γ-point phonons, permittivity and Born charges with their ground state (7 atoms, 5×5×5 k-mesh, 7×7×7 k-mesh for the density and further k-points of its own for the field's response): 2.8 min on 16 vCPUs (AMD EPYC).", "pydefect, finite-size charge corrections, 8 runs: 2 to 3 s each on 4 vCPUs, summing to 17 s.", "Its runs, timed or not, include those on the perfect crystal, and the semilocal search for the defect's structures."]}}